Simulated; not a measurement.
{"formula": "Mo2Mn21C6", "space_group": "Fm-3m", "property": "relaxed structure and formation energy", "method": {"name": "r²SCAN", "program": "dft", "known_error": "On magnetic metals in our tests, it missed measured formation enthalpies by 0.08 eV per atom and volumes by 2% on average. Its competing phases and elements may have used any of our builds. Put on one zero, their energies agreed within 0.13 meV per atom in nine of ten, but about one magnetic run in fifty ended in another state."}, "notes": ["A learned potential took the relaxation's first steps, and DFT finished it. No distortion of lower symmetry was looked for, except any that an order of spins or orbitals brings, so the crystal may be unstable against one.", "The hull is built from a list of measured and predicted phases of these elements, in the same method. Most of those were relaxed by a learned potential and then loosely by DFT, which in a few left the potential's cell as it was.", "In our tests the cohesive energies of 22 transition metals missed by 0.4 eV per atom on average, and a compound carries its elements' errors in proportion.", "The states at the Fermi level are averaged over about 0.1 eV.", "A label such as Mn1 counts that element's sites, in the structure's order.", "Our list of phases has no other structure of this formula, so none was compared.", "A non-collinear magnetic order, of which none was calculated, may be lower.", "r²SCAN can give a metal moments that are too large, or that the real one lacks, and can choose the wrong order.", "r²SCAN's large moments on Mn made several metals' volumes over 5% too large in our tests."], "caution": "Some of these results are doubtful; see the notes after them.", "structure": {"cell": {"a": 10.692}, "sites": [["Mo", "8c", 0.25, 0.25, 0.25], ["Mn", "4a", 0, 0, 0], ["Mn", "32f", 0.384, 0.384, 0.384], ["Mn", "48h", 0, 0.1704, 0.1704], ["C", "24e", 0.2804, 0, 0]], "relaxed_in": "r²SCAN", "before_relaxation": {"source": "a calculated one from the Alexandria database", "space_group": "Fm-3m", "cell": {"a": 10.481}, "sites": [["Mo", "8c", 0.25, 0.25, 0.25], ["Mn", "4a", 0, 0, 0], ["Mn", "32f", 0.3835, 0.3835, 0.3835], ["Mn", "48h", 0, 0.1665, 0.1665], ["C", "24e", 0.2748, 0, 0]]}}, "values": {"formation_energy_eV_per_atom": 0.021, "energy_above_hull_meV_per_atom": 100, "cohesive_energy_eV_per_atom": 4.28, "band_gap_eV": 0.0, "states_at_fermi_level_per_eV_per_atom": 0.42, "unenhanced_sommerfeld_coefficient_mJ_per_K2_per_mol_of_atoms": 0.99, "density_g_per_cm3": 7.7, "volume_Å3_per_atom": 10.54, "magnetic_order": "ferrimagnetic", "kind_of_order_is_decided_in_this_method": false, "net_moment_μB_per_formula_unit": 15.0, "dimensions_of_bonding": 3, "is_polar": false, "nearest_neighbours_Å": {"Mn–C": 2.07, "Mn–Mn": 2.41, "Mo–Mn": 2.48}, "neighbours": {"Mo": "16 Mn (4 at 2.48 and 12 at 2.93 Å)", "Mn1": "12 Mn at 2.58 Å [cuboctahedron]", "Mn2": "3 C at 2.07 Å, 9 Mn (3 at 2.48 and 6 at 2.66 Å) and 1 Mo at 2.48 Å", "Mn3": "2 C at 2.17 Å (156° apart), 10 Mn (1 at 2.41, 5 at 2.58 and 4 at 2.66 Å) and 2 Mo at 2.93 Å", "C": "8 Mn (4 at 2.07 and 4 at 2.17 Å) [CMn₈ square antiprism]"}, "lowest_mixture_of_other_formulas": [{"formula": "Mn4C", "space_group": "Pm-3m", "share_of_atoms": 0.862, "formation_energy_eV_per_atom": -0.076, "structure_is_from": "our own calculations"}, {"formula": "Mo2C", "space_group": "Pbcn", "share_of_atoms": 0.103, "formation_energy_eV_per_atom": -0.132, "structure_is_from": "the Materials Project"}, {"formula": "Mn", "share_of_atoms": 0.035}], "energy_above_that_mixture_meV_per_atom": 100}, "notes_on_the_results": {"notes": ["Through its 3 C, Mn2 shares edges with 3 Mn, and corners with 15 Mn (Mn–C–Mn 78 to 142°). Through its 2 C, Mn3 shares corners with 14 Mn (Mn–C–Mn 73 to 142°). That count leaves out Mo.", "The formation energy is relative to bcc Mo, antiferromagnetic δ-Mn (lower in r²SCAN than its usual form) and graphite.", "The relaxed crystal is itself among the listed phases, one from Alexandria.", "The magnetic order is undecided, since the lowest states are too close to rank with confidence.", "In its magnetic order, a distortion strains the crystal by up to 0.7% and shifts atoms by up to 0.08 Å, which is averaged out in the structure that is given."]}, "run_times": {"relaxation_and_ground_state": ["The learned potential PET-OMat, first guess at the structure, which DFT may not use (29 atoms): 10 s on 4 vCPUs (AMD EPYC).", "r²SCAN single point, 2 runs (29 atoms, spin-polarised): 2.0 min (5×5×5 k-mesh, light settings) and 2.0 min (3×3×3 k-mesh) on 4 vCPUs (Intel Xeon).", "r²SCAN single point, 3 runs (29 atoms, spin-polarised, light settings): from 28 s (5×5×5 k-mesh) to 50 s (128 k-points) on 16 vCPUs (Intel Xeon), summing to 1.9 min.", "r²SCAN relaxation, 15 runs (spin-polarised): from 37 s (29 atoms, 5×5×5 k-mesh, 11 steps) to 33 min (29 atoms, 5×5×5 k-mesh, 14 steps) on 16 vCPUs (Intel Xeon), summing to 88 min.", "r²SCAN single point, 6 runs (29 atoms, spin-polarised): from 41 s (128 k-points, light settings) to 3.4 min (3×3×3 k-mesh) on 4 vCPUs (Intel Xeon), summing to 7.2 min.", "r²SCAN single point, 105 runs (spin-polarised): from 9 s to 9.4 min (both of those: 29 atoms, 5×5×5 k-mesh, light settings) on 16 vCPUs (Intel Xeon), summing to 4.2 h.", "r²SCAN single point with band energies (29 atoms, 300 k-points, bands at 239 k-points, spin-polarised): 8.0 min on 16 vCPUs (Intel Xeon).", "Together these used 94 vCPU-hours."]}}